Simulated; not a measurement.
{"formula": "CaVO3", "space_group": "Pnma", "property": "a calculation that gave no result", "of": {"calculation": "a core-hole calculation", "settings": {"element": "V", "functional": "r2scan+u"}}, "method": {"name": "a core-hole calculation in r²SCAN+U, for the crystal as relaxed in r²SCAN+U (U = 1 eV on V)", "program": "dft"}, "notes": ["The remaining notes are on the crystal's structure and ground state.", "r²SCAN+U can choose the wrong magnetic order, or give one to a crystal that really has none.", "A U can give moments to a compound with one d electron that really has none, as it does the metal SrVO₃, and VO₂, whose ions really pair."], "structure": {"cell": {"a": 5.302, "b": 7.669, "c": 5.296}, "sites": [["Ca", "4c", 0.036, 0.25, 0.4961], ["V", "4a", 0, 0, 0], ["O", "4c", 0.4851, 0.25, 0.5677], ["O", "8d", 0.2183, 0.5343, 0.7011]], "relaxed_in": "r²SCAN+U (U = 1 eV on V)", "starting_structure": "a calculated one from the Materials Project"}, "ground_state": {"method": "r²SCAN+U", "program": "dft", "energy_above_hull_meV_per_atom": 0, "magnetic_order": "antiferromagnetic"}, "notes_on_the_results": {"notes": ["The DFT code gave no binding energy, since with the hole the supercell's moments or occupations changed by more than it allows for a hole."]}, "run_times": {"this_calculation": ["r²SCAN+U single point (20 atoms, 32 k-points, spin-polarised): 16 s on 4 vCPUs (AMD EPYC).", "PBEsol+U DFPT permittivity and Born charges with their ground state (20 atoms, 150 k-points, 600-point k-mesh for the field's response in a reduced basis, spin-polarised): 4.2 min on 32 vCPUs (AMD EPYC).", "pydefect, image-charge correction: 2 s on 4 vCPUs (AMD EPYC).", "r²SCAN+U ΔSCF core-level binding energy from a ground state and a core-hole run, with its final state rejected (80 atoms, 2×2×2 k-mesh, spin-polarised): 4.3 min on 16 vCPUs (AMD EPYC).", "Together these used 3.4 vCPU-hours."]}}